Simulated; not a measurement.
{"formula": "Y5PTe4", "space_group": "I4/mmm", "property": "relaxed structure and formation energy", "method": {"name": "r²SCAN+rVV10", "program": "dft"}, "notes": ["A learned potential took the relaxation's first steps, and DFT finished it. No distortion of lower symmetry was looked for, except any that an order of spins or orbitals brings, so the crystal may be unstable against one.", "The values with spin–orbit coupling rest on a further run, with no atom moved. All the others leave it out.", "The hull is built from a list of measured and predicted phases of these elements, in the same method. Most of those were relaxed by a learned potential and then loosely by DFT, which in a few left the potential's cell as it was.", "In our tests the cohesive energies of 22 transition metals missed by 0.4 eV per atom on average, and a compound carries its elements' errors in proportion.", "The states at the Fermi level are averaged over about 0.1 eV.", "A label such as Y1 counts that element's sites, in the structure's order.", "The formation energy is relative to hcp Y (ferromagnetic in r²SCAN+rVV10, unlike the real metal; the moments lower that metal by about 40 meV per Y atom), black P (measured enthalpies usually start from red P or else from white P, which lies higher) and trigonal Te.", "Our list of phases has no other structure of this formula, so none was compared."], "structure": {"cell": {"a": 4.217, "c": 31.157}, "sites": [["Y", "2a", 0, 0, 0], ["Y", "4e", 0, 0, 0.211], ["Y", "4e", 0, 0, 0.4143], ["P", "2b", 0, 0, 0.5], ["Te", "4e", 0, 0, 0.102], ["Te", "4e", 0, 0, 0.3098]], "relaxed_in": "r²SCAN+rVV10", "before_relaxation": {"source": "a guess, made by putting other elements into a known structure and scaling its cell", "space_group": "I4/mmm", "cell": {"a": 4.227, "c": 31.283}, "sites": [["Y", "2a", 0, 0, 0], ["Y", "4e", 0, 0, 0.2112], ["Y", "4e", 0, 0, 0.4126], ["P", "2b", 0, 0, 0.5], ["Te", "4e", 0, 0, 0.1027], ["Te", "4e", 0, 0, 0.3093]]}}, "values": {"formation_energy_eV_per_atom": -1.637, "energy_above_hull_meV_per_atom": 47, "cohesive_energy_eV_per_atom": 5.16, "band_gap_eV": 0.0, "states_at_fermi_level_per_eV_per_atom": 0.4, "unenhanced_sommerfeld_coefficient_mJ_per_K2_per_mol_of_atoms": 0.95, "density_g_per_cm3": 5.91, "volume_Å3_per_atom": 27.71, "magnetic_order": "none", "formation_energy_with_spin_orbit_eV_per_atom": -1.63, "band_gap_with_spin_orbit_eV": 0.0, "states_at_fermi_level_with_spin_orbit_per_eV_per_atom": 0.41, "dimensions_of_bonding": 3, "is_polar": false, "nearest_neighbours_Å": {"Y–P": 2.67, "Y–Te": 3.03}, "neighbours": {"Y1": "4 P at 2.98 Å and 2 Te at 3.18 Å [YP₄Te₂ octahedron]", "Y2": "6 Te (4 at 3.05, 1 at 3.08 and 1 at 3.40 Å) [YTe₆ octahedron, uneven bonds, angles 78 to 102°]", "Y3": "1 P at 2.67 Å and 5 Te (4 at 3.03 and 1 at 3.26 Å) [YPTe₅ octahedron, angles 80 to 100°]", "P": "6 Y (2 at 2.67 and 4 at 2.98 Å)", "Te1": "6 Y (4 at 3.03, 1 at 3.18 and 1 at 3.40 Å)", "Te2": "6 Y (4 at 3.05, 1 at 3.08 and 1 at 3.26 Å)"}, "shortest_distances_of_other_pairs_Å": {"Y–Y": 3.85}, "lowest_mixture_of_other_formulas": [{"formula": "Y6PTe5", "space_group": "C2/m", "share_of_atoms": 0.9, "formation_energy_eV_per_atom": -1.667, "structure_is_by_analogy": true}, {"formula": "Y2PTe", "space_group": "P6_3/mmc", "share_of_atoms": 0.1, "formation_energy_eV_per_atom": -1.838, "structure_is_by_analogy": true}], "energy_above_that_mixture_meV_per_atom": 47}, "notes_on_the_results": {"notes": ["Through its 4 P and 2 Te, Y1 shares edges with 12 Y, and corners with 6 Y (Y–P/Te–Y 180°). Through its 6 Te, Y2 shares edges with 12 Y, and corners with 6 Y (Y–Te–Y 155 to 180°). Through its 1 P and 5 Te, Y3 shares edges with 12 Y, and corners with 6 Y (Y–P/Te–Y 161 to 180°).", "No lower state came from starting with parallel or opposed spins."], "on_the_method": {"known_error": "On compounds with a large volume per atom in our tests, it missed measured formation enthalpies by 0.06 eV per atom and volumes by 1.7% on average. Its competing phases and elements may have used any of our builds. Put on one zero, their energies agreed within 0.13 meV per atom in nine of ten, but about one magnetic run in fifty ended in another state."}}, "run_times": {"relaxation_and_ground_state": ["The learned potential PET-MAD, first guess at the structure, which DFT may not use (10 atoms): 15 s on 4 vCPUs (AMD EPYC).", "r²SCAN+rVV10 single point, 9 runs (10 atoms): from 10 s (144 k-points, light settings) to 22 s (144 k-points, spin-polarised, light settings) on 4 vCPUs (AMD EPYC), summing to 2.4 min.", "r²SCAN+rVV10 single point, 3 runs (20 atoms, spin-polarised, light settings): from 17 s (72 k-points) to 30 s (100 k-points) on 16 vCPUs (AMD EPYC), summing to 64 s.", "r²SCAN+rVV10 relaxation (10 atoms, 243 k-points, 6 steps): 12 s on 16 vCPUs (AMD EPYC).", "r²SCAN+rVV10 single point with band energies (10 atoms, 200 k-points, bands at 106 k-points): 10 s on 16 vCPUs (AMD EPYC).", "r²SCAN+rVV10 single point with density of states (10 atoms, 81 k-points, 648-point k-mesh for the density of states): 9 s on 16 vCPUs (AMD EPYC).", "r²SCAN+rVV10+SOC single point with density of states (10 atoms, 81 k-points, 648-point k-mesh for the density of states): 25 s on 16 vCPUs (AMD EPYC).", "Together these used 43 vCPU-minutes."]}}